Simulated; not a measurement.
{"formula": "Sr2SmCu2TaO8", "space_group": "P4/mmm", "property": "lattice thermal conductivity", "of": {"temperature_K": 300}, "method": {"name": "harmonic phonons by finite displacements in r²SCAN", "program": "Our DFT code for the forces and phonopy 4.13 for the interpolation, with our own scripts for the force constants and sums", "known_error": "In our tests of r²SCAN, 11 of 136 crystals with a measured structure had an imaginary mode, and in 7 crystals whose lowest mode was at 20i to 73i cm⁻¹, VASP's lay within 9 cm⁻¹ of it."}, "notes": ["Our tests of these vibrations against measurement had no crystal with a partly filled 4f shell in the core.", "The values leave out spin–orbit coupling.", "The remaining notes are on the crystal's structure and ground state.", "A real form can lie above another if it is made at high pressure or temperature. DFT can also misrank two forms, as r²SCAN puts rutile above anatase, and hcp Co above bcc.", "Sm is calculated as trivalent, with its 4f electrons held in the core, so their moment and levels are left out. Its PAW file is pslibrary's, regenerated with an added f projector that was set by agreement with VASP.", "Sm's empty 4f level may really lie below the conduction band, and narrow the gap.", "The ground state's values with spin–orbit coupling are our DFT code's without it, plus the changes that VASP finds in r²SCAN, since our DFT code can't add it with our PAW files that hold 4f electrons in the core.", "r²SCAN can choose the wrong magnetic order, or give one to a crystal that really has none."], "caution": "Some of these results are doubtful; see the notes after them.", "structure": {"cell": {"a": 3.905, "c": 11.61}, "sites": [["Sr", "2g", 0, 0, 0.2998], ["Sm", "1a", 0, 0, 0], ["Cu", "2h", 0.5, 0.5, 0.141], ["Ta", "1d", 0.5, 0.5, 0.5], ["O", "2e", 0, 0.5, 0.5], ["O", "2h", 0.5, 0.5, 0.331], ["O", "4i", 0, 0.5, 0.1291]], "relaxed_in": "r²SCAN", "starting_structure": "a calculated one from the Materials Project"}, "values": {"conductivity_W_per_m_K": null}, "ground_state": {"method": "r²SCAN", "program": "our DFT code", "energy_above_hull_meV_per_atom": 20, "magnetic_order_without_4f_moments": "antiferromagnetic"}, "notes_on_the_results": {"notes": ["No conductivity was calculated, since the Boltzmann equation needs every phonon to be real.", "There are imaginary modes at 4 of the 6 wavevectors that were calculated. The lowest calculated mode is 197i cm⁻¹ at A. It has 100% of its kinetic energy on O, and moves the atoms mostly perpendicular to c. O moves furthest. So the crystal would distort at 0 K, unless zero-point motion prevents it. Heat can make such a structure stable, which harmonic phonons can't show.", "The remaining notes are on the crystal's structure and ground state.", "The crystal lies 20 meV per atom above another structure of this formula, one from the Materials Project in space group I4/mcm.", "Without a U, the gap in r²SCAN of a compound with moments on an open d shell can be several times too narrow."]}, "run_times": {"this_property": ["Our DFT code, r²SCAN single point, 44 runs (spin-polarised): from 30 s (28 atoms, 144 k-points) to 3.9 min (56 atoms, 72 k-points) on 16 vCPUs (AMD EPYC), summing to 99 min.", "Our DFT code, PBEsol+U single point, 3 runs (28 atoms, spin-polarised): from 40 s (32 k-points) to 81 s (100 k-points) on 4 vCPUs (AMD EPYC), summing to 2.8 min.", "Our DFT code, PBEsol+U single point (28 atoms, 128 k-points, spin-polarised): 39 s on 16 vCPUs (AMD EPYC).", "Our DFT code, PBEsol+U search for the lowest filling of the orbitals (28 atoms, 8 k-points, spin-polarised, light settings): 29 s on 4 vCPUs (AMD EPYC).", "Our DFT code, PBEsol+U relaxation, 2 runs (28 atoms, spin-polarised): 36 s (64 k-points, 2 steps) and 53 s (32 k-points, 7 steps) on 16 vCPUs (AMD EPYC).", "Our DFT code, PBEsol+U single point with band energies, 5 runs (28 atoms, 100 k-points, spin-polarised): from 29 s (bands at 12 k-points) to 32 s (bands at 15 k-points) on 16 vCPUs (AMD EPYC), summing to 2.5 min.", "Our DFT code, PBEsol+U single point with band energies (28 atoms, 100 k-points, bands at 3 k-points, spin-polarised): 2.3 min on 4 vCPUs (AMD EPYC).", "Our DFT code, PBEsol+U DFPT permittivity and Born charges with their ground state (28 atoms, 64 k-points, 240-point k-mesh for the field's response in a reduced basis, spin-polarised): 9.7 min on 32 vCPUs (AMD EPYC).", "phonopy, phonon spectrum and thermal properties from given force constants (14 atoms): 2 s on 4 vCPUs (AMD EPYC).", "phonopy, phonon density of states from given force constants (14 atoms): 2 s on 4 vCPUs (AMD EPYC).", "Together these used 33 vCPU-hours."]}}